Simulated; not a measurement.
{"formula": "Ag2Mo2O7", "space_group": "P-1", "property": "point defect", "of": {"defect": "interstitial H"}, "method": {"name": "HSE06 supercell at one k-point, with the atoms held where r²SCAN left them after a search in PBEsol, and corrected for its size", "program": "VASP 6.6.1, with our DFT code for the band gap and the permittivities, and pydefect 0.10.1 for the correction"}, "notes": ["Charges from +1 to −1 were calculated, in a supercell of 88 atoms whose images lie 10.0 Å apart. There, at one mean-value k-point, away from Γ, VASP relaxed twelve defect structures with PBEsol, and then, with r²SCAN, the best at each charge that the defect held. A relaxation stops, often at its first step in the second functional, once it is predicted to gain under 4 meV more in the first or 8 meV in the second, and that gain is counted. One that runs out of steps may have up to 50 meV left. The size correction (after Kumagai and Oba) uses a static permittivity of 10 to 24 by axis.", "Only its likeliest places were calculated, so a lower one may have been missed. Only the nearest neighbours are listed, so longer bonds may be left out.", "In such a compound of Mo, HSE06's gap may be too wide as well as too narrow, and the levels' depths err with it.", "The remaining notes are on the crystal's structure and ground state.", "r²SCAN puts Cu's and Ag's filled d levels too high, so such a compound's gap is typically 0.8 to 1.5 eV too narrow, and can close."], "caution": "Some of these results are doubtful; see the notes after them.", "values": {"host_band_gap_eV": 3.08, "stable_charges": [1, 0], "further_charges_may_be_stable": true, "transition_levels": [{"charges": "+1/0", "above_valence_band_eV": 2.28, "below_conduction_band_eV": 0.8}]}, "structure": {"cell": {"a": 6.07, "b": 7.523, "c": 7.672, "alpha": 111.51, "beta": 92.5, "gamma": 113.14}, "sites": [["Ag", "2i", 0.2061, 0.2135, 0.2255], ["Ag", "2i", 0.2266, 0.7286, 0.5428], ["Mo", "2i", 0.2408, 0.7295, 0.0433], ["Mo", "2i", 0.3293, 0.3247, 0.7472], ["O", "2i", 0.075, 0.3789, 0.8928], ["O", "2i", 0.1388, 0.7502, 0.8383], ["O", "2i", 0.1669, 0.0537, 0.6667], ["O", "2i", 0.2501, 0.3902, 0.5647], ["O", "2i", 0.3571, 0.6409, 0.2682], ["O", "2i", 0.374, 0.9904, 0.2174], ["O", "2i", 0.4955, 0.3347, 0.0329]], "relaxed_in": "r²SCAN", "starting_structure": "a measured one from the Crystallography Open Database"}, "ground_state": {"method": "r²SCAN", "program": "our DFT code", "energy_above_hull_meV_per_atom": 0, "magnetic_order": "none"}, "notes_on_the_results": {"notes": ["VASP then ran HSE06 on two of the defect's structures and on the perfect cell, with the atoms held. Those are the states that were stable in r²SCAN or might become so, and the hybrid hasn't tested any other charge. The valence-band top is the perfect cell's highest level, moved by r²SCAN's step from its k-point to the true top, and the gap of 3.1 eV is HSE06's by our DFT code.", "As the Fermi level rises through the gap, the defect's charge goes from +1 to 0. (+1/0) lies 2.28 eV above the valence-band top and 0.80 eV below the conduction-band bottom. No negative state was found to be stable in the gap (but no starting structure put a second electron into the first one's distortion).", "Counting from the valence-band top, the study from r²SCAN's energies, in the same gap, has (+1/0) at 2.27 eV. That study's energy at a charge of 0 isn't plain r²SCAN's, whose self-interaction tends to spread a carrier. The trapped electron's energy is taken from its orbital, as calculated in the same structure without that carrier.", "At a charge of +1, it has 1 O at 1.04 Å. At a charge of 0, with one unpaired electron and 77% of the atoms' spin on one Mo, it has 1 O at 0.99 Å.", "At a charge of 0, HSE06 leaves a force of 1.1 eV/Å, net of any in the perfect cell, on an atom, so that state might gain up to some tenths of an eV by relaxing. With self-interaction taken out, the study in r²SCAN traps an electron 0.82 eV from the conduction-band bottom, at a charge of 0. Methods can differ by half an eV or more on such a carrier, even on one structure.", "Another form of this crystal is 2 meV per atom lower, so this one may be unstable to a distortion that this supercell can't hold."], "on_the_method": {"known_error": "This sort of defect wasn't checked systematically, but donors' levels deeper than 0.1 eV were 0.3 eV from measured ones on average, and anion vacancies' 0.5 eV."}}, "run_times": {"this_property": ["Our DFT code, r²SCAN single point (22 atoms, 36 k-points): 15 s on 4 vCPUs (AMD EPYC).", "Our DFT code, HSE06 single point with band energies (22 atoms, 36 k-points, bands at 2 k-points): 2.8 min on 16 vCPUs (AMD EPYC).", "Our DFT code, r²SCAN single point with band energies (22 atoms, 64 k-points, bands at 4 k-points): 10 s on 16 vCPUs (AMD EPYC).", "Our DFT code, r²SCAN DFPT Γ-point phonons, permittivity and Born charges with their ground state (22 atoms, 64 k-points, further k-points of its own for the field's response): 92 s on 16 vCPUs (AMD EPYC).", "pydefect, finite-size charge corrections, 17 runs: 2 to 6 s each on 4 vCPUs, summing to 61 s.", "Its runs, timed or not, include those on the perfect crystal, and the semilocal search for the defect's structures."]}}